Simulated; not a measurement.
{"formula": "Rb2Cu2PuSe4", "space_group": "C2/m", "property": "relaxed structure and formation energy", "method": {"name": "r²SCAN+rVV10", "program": "dft", "known_error": "On compounds of Pa to Cm in our tests, with or without rVV10, it missed over 50 measured formation enthalpies by 0.07 to 0.08 eV per atom and 147 volumes by 2.2% on average."}, "notes": ["A learned potential took the relaxation's first steps, and DFT finished it. No distortion of lower symmetry was looked for, except any that an order of spins or orbitals brings, so the crystal may be unstable against one.", "The values with spin–orbit coupling rest on a further run, with no atom moved and the spins started along c. All the others leave it out. With Pa to Cm we haven't tested the coupling's effect on the formation energy against measurement, and it can differ much between functionals and between programs.", "The hull is built from a list of measured and predicted phases of these elements, in the same method. Most of those were relaxed by a learned potential and then loosely by DFT, which in a few left the potential's cell as it was.", "In our tests the cohesive energies of 22 transition metals missed by 0.4 eV per atom on average, and a compound carries its elements' errors in proportion.", "In our tests the cohesive energies of Th to Cm missed by up to 1 eV per atom.", "The density takes Pu's mass number as 244.", "A label such as Se1 counts that element's sites, in the structure's order.", "The formation energy is relative to bcc Rb, fcc Cu, distorted δ-Pu (not its usual form, antiferromagnetic in r²SCAN+rVV10, unlike the real metal) and trigonal Se.", "Our list of phases has no other structure of this formula, so none was compared.", "A partly filled 5f shell has several states in r²SCAN, and a calculation can end in one that is up to 0.1 eV per atom above the lowest, with another gap and another ranking of the magnetic orders.", "The moments on plutonium are the spins alone, without the orbital moment, which opposes the spin and is usually as large or larger. The real moments on plutonium, and their order, may be quite different, or they may vanish. With five 5f electrons plutonium's real moment is about 1 μB at most, and with six it is zero, so a larger spin here doesn't mean a larger real moment.", "Plutonium has no stable isotope, so this crystal is radioactive.", "r²SCAN+rVV10 can choose the wrong magnetic order, or give one to a crystal that really has none."], "caution": "Some of these results are doubtful; see the notes after them.", "structure": {"cell": {"a": 14.933, "b": 4.112, "c": 8.003, "beta": 109.1}, "sites": [["Rb", "4i", 0.1357, 0, 0.5603], ["Cu", "4i", 0.3189, 0, 0.0151], ["Pu", "2a", 0, 0, 0], ["Se", "4i", 0.1988, 0, 0.1692], ["Se", "4i", 0.4783, 0, 0.2305]], "relaxed_in": "r²SCAN+rVV10", "before_relaxation": {"source": "a calculated one from the Alexandria database", "space_group": "C2/m", "cell": {"a": 15.12, "b": 4.153, "c": 8.145, "beta": 108.84}, "sites": [["Rb", "4i", 0.1357, 0, 0.5629], ["Cu", "4i", 0.3196, 0, 0.0141], ["Pu", "2a", 0, 0, 0], ["Se", "4i", 0.1983, 0, 0.1668], ["Se", "4i", 0.4785, 0, 0.2267]]}}, "values": {"formation_energy_eV_per_atom": -1.193, "energy_above_hull_meV_per_atom": 0, "cohesive_energy_eV_per_atom": 3.91, "band_gap_eV": 0.21, "gap_is_direct": true, "least_direct_gap_eV": 0.21, "density_g_per_cm3": 6.14, "volume_Å3_per_atom": 25.8, "magnetic_order": "antiferromagnetic", "kind_of_order_is_decided_in_this_method": true, "net_moment_μB_per_formula_unit": 0.0, "formation_energy_with_spin_orbit_eV_per_atom": -1.196, "band_gap_with_spin_orbit_eV": 0.22, "dimensions_of_bonding": 3, "is_polar": false, "nearest_neighbours_Å": {"Cu–Se": 2.44, "Pu–Se": 2.83, "Rb–Se": 3.39}, "neighbours": {"Rb": "7 Se at 3.39 to 3.56 Å", "Cu": "4 Se (1 at 2.44 and 3 at 2.49 Å) and 2 Cu at 2.86 Å [CuSe₄ tetrahedron]", "Pu": "6 Se (2 at 2.83 and 4 at 2.85 Å) [PuSe₆ octahedron]", "Se1": "3 Cu at 2.49 Å, 1 Pu at 2.83 Å and 3 Rb (2 at 3.39 and 1 at 3.55 Å)", "Se2": "1 Cu at 2.44 Å, 2 Pu at 2.85 Å and 4 Rb (2 at 3.43 and 2 at 3.56 Å)"}, "shortest_distances_of_other_pairs_Å": {"Cu–Pu": 3.43, "Rb–Cu": 3.77, "Rb–Rb": 3.85}, "lowest_mixture_of_other_formulas": [{"formula": "RbCu2Se2", "space_group": "I4/mmm", "share_of_atoms": 0.556, "formation_energy_eV_per_atom": -0.65, "structure_is_by_analogy": true}, {"formula": "RbPuSe2", "space_group": "R-3m", "share_of_atoms": 0.444, "formation_energy_eV_per_atom": -1.82, "structure_is_by_analogy": true}], "energy_above_that_mixture_meV_per_atom": -23}, "notes_on_the_results": {"notes": ["Through its 4 Se, Cu shares edges with 2 Cu and 2 Pu, and corners with 2 Cu (Cu–Se–Cu 111°) and 1 Pu. Through its 6 Se, Pu shares edges with 4 Cu and 2 Pu, and corners with 2 Cu. That count leaves out Rb.", "Its gap is called direct or indirect in the zone of the magnetic cell, which is twice as large as the crystal's primitive cell and folds its bands. r²SCAN puts the filled 5f levels of plutonium too high and the empty ones too low, so the real gap may be much wider than r²SCAN's.", "Spin–orbit coupling changes the gap by at most a third, and on average narrows the direct gaps by under a third of the least one, so the bands are taken not to be inverted by it. Its band edges weren't searched for again with spin–orbit coupling, so its gap with that may be too wide."]}, "run_times": {"relaxation_and_ground_state": ["The learned potential PET-OMat, first guess at the structure, which DFT may not use (9 atoms): 9 s on 4 vCPUs (AMD EPYC).", "r²SCAN+rVV10 single point (9 atoms, 48 k-points, spin-polarised): 2.1 min on 4 vCPUs (Intel Xeon).", "r²SCAN+rVV10 single point, 10 runs (spin-polarised): from 36 s (18 atoms, 80 k-points, light settings) to 8.1 min (18 atoms, 216 k-points) on 16 vCPUs, summing to 17 min.", "r²SCAN+rVV10 relaxation (9 atoms, 160 k-points, spin-polarised, 6 steps): 1.9 min on 16 vCPUs (AMD EPYC).", "r²SCAN+rVV10 single point with band energies, 3 runs (18 atoms, spin-polarised): from 2.1 min (36 k-points, bands at 15 k-points) to 8.4 min (216 k-points, bands at 197 k-points) on 16 vCPUs (Intel Xeon), summing to 16 min.", "r²SCAN+rVV10+SOC single point with band energies (18 atoms, 36 k-points, bands at 15 k-points): 8.7 min on 16 vCPUs (AMD EPYC).", "Together these used 12 vCPU-hours."]}}